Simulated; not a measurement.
{"formula": "TlCoCl3", "space_group": "P6_3/mmc", "property": "dielectric response", "method": {"name": "r²SCAN+U (U = 2.3 eV on Co) finite displacements for the vibrations and the Born charges, by forces and Berry phases, and HSE06 perturbation theory for the electronic permittivity, at 0 K, in its magnetic order and averaged over that order's domains", "program": "dft", "known_error": "In our tests of this method on magnetic insulators in which HSE06 gave a value, most of them with a U, the electronic permittivity was typically 5% from the measured one (12 crystals, whose mean errors reached 10%), and the static one typically 7% (15, many measured at room temperature, whose mean errors reached 21%)."}, "notes": ["The indices and the reflectance, at normal incidence, hold well below the gap and above the vibrations, and the polarisability is by Clausius and Mossotti's relation. A single permittivity is a mean over directions, and the single index and the reflectance follow from the mean electronic permittivity. The principal indices are listed lowest first, and the birefringence is their spread.", "Tensors have x along a and y in the plane of a and b, and a Born tensor is that of the atom at its site's listed position, with a row for each direction of the field.", "The listed frequencies are harmonic, at Γ and transverse, with each degenerate set given once. Stability away from Γ wasn't calculated.", "The values leave out spin–orbit coupling.", "The remaining notes are on the crystal's structure and ground state.", "A real form can lie above another if it is made at high pressure or temperature. DFT can also misrank two forms, as r²SCAN puts rutile above anatase, and hcp Co above bcc.", "In our tests on five chlorides and bromides, the gap in r²SCAN with a U was up to 1.5 eV too narrow.", "r²SCAN+U can choose the wrong magnetic order, or give one to a crystal that really has none."], "caution": "Some of these results are doubtful; see the notes after them.", "structure": {"cell": {"a": 6.941, "c": 5.931}, "sites": [["Tl", "2c", "1/3", "2/3", 0.25], ["Co", "2a", 0, 0, 0], ["Cl", "6h", 0.8379, 0.6758, 0.25]], "relaxed_in": "r²SCAN+U (U = 2.3 eV on Co)", "starting_structure": "a calculated one from the Materials Project"}, "values": {"static_permittivity": null, "electronic_permittivity": 3.71, "ionic_permittivity": null, "refractive_index": 1.93, "principal_refractive_indices": [1.918, 1.918, 1.942], "birefringence": 0.025, "reflectance_below_the_gap": 0.1, "electronic_polarisability_Å3_per_formula_unit": 14.0, "static_permittivity_tensor": null, "electronic_permittivity_tensor": [[3.68, 0, 0], [0, 3.68, 0], [0, 0, 3.77]], "born_charges_e": [{"site": "Tl", "mean": 1.9, "tensor": [[2.04, 0, 0], [0, 2.04, 0], [0, 0, 1.62]]}, {"site": "Co", "mean": 2.11, "tensor": [[1.81, 0, 0], [0, 1.81, 0], [0, 0, 2.71]]}, {"site": "Cl", "mean": -1.34, "tensor": [[-1.12, 0, 0], [0, -1.45, 0], [0, 0, -1.44]]}], "infrared_active_frequencies_cm-1": [17, 26, 157, 157, 247], "permittivity_that_each_adds": null, "other_optical_frequencies_cm-1": [20, 23, 24, 114, 114, 115, 116, 183, 186, 194, 222, 276, 283], "highest_polar_longitudinal_frequency_cm-1": 279}, "ground_state": {"method": "r²SCAN+U", "program": "dft", "energy_above_hull_meV_per_atom": 14, "magnetic_order": "antiferromagnetic"}, "notes_on_the_results": {"notes": ["Those differ slightly, which adds to the error of any difference between the runs, and can by itself fail a check.", "Perturbation theory here doesn't take r²SCAN with spin, so the electronic permittivity is HSE06's, on the same structure. The field's k-mesh was a little too coarse. So HSE06's response is corrected by half of the change that PBEsol+U shows from that mesh to a converged one, since HSE06's electronic permittivity changed by about that share in our tests. Uncorrected, the mean electronic permittivity is 3.69.", "The static permittivity is too unsure to count as a result. A polar vibration, at 17 cm⁻¹, is too near zero to tell whether the crystal would distort, since for such a vibration a real frequency under 20 cm⁻¹ can't be told from an imaginary one. As calculated, the static permittivity would be 38.1 in the plane of a and b and 55.7 along c, with a mean of 44.0. The polar vibrations' mean frequency, weighted by what each adds and taken over inverse squares, is only roughly 21 cm⁻¹.", "The lowest optical vibration's kinetic energy is 45% Tl, 37% Cl and 18% Co, and the highest one's 65% Cl and 35% Co.", "The structure's symmetry forbids piezoelectricity.", "For comparison, the crystal was relaxed again and calculated wholly in PBEsol, with a U of 3.32 eV on Co. Its volume there is 5.0% smaller, and its space group is Pnma. Its gap on the k-mesh is then 2.44 eV. That gives a mean electronic permittivity of 4.47 and no firm static one, with the lowest vibration at 22i cm⁻¹. That relaxation, and any run in PBEsol with phonons or Berry phases, count in this record's times, but not in its values.", "The remaining notes are on the crystal's structure and ground state.", "The crystal lies 14 meV per atom above another structure of this formula, one from the Materials Project in space group Pbca."]}, "run_times": {"this_property": ["r²SCAN+U finite-difference Γ-point phonons with their ground state (20 atoms, 36 k-points, spin-polarised): 3.7 min on 16 vCPUs (AMD EPYC).", "r²SCAN+U single point with Berry-phase polarisation, 13 runs (20 atoms, 75 k-points, spin-polarised): 25 s to 2.7 min each on 16 vCPUs, summing to 16 min.", "HSE06 single point (20 atoms, 12 k-points, spin-polarised): 4.7 min on 16 vCPUs (AMD EPYC).", "HSE06 DFPT permittivity and Born charges with their ground state (20 atoms, 12 k-points, spin-polarised): 38 min on 32 vCPUs (Intel Xeon).", "PBEsol+U single point, 8 runs (20 atoms, spin-polarised): from 13 s (18 k-points, light settings) to 38 s (24 k-points) on 4 vCPUs, summing to 2.9 min.", "PBEsol+U single point (20 atoms, 80 k-points, spin-polarised): 19 s on 16 vCPUs (Intel Xeon).", "PBEsol+U search for the lowest filling of the orbitals, 4 runs (20 atoms, 8 k-points, spin-polarised, light settings): 19 s to 3.9 min each on 4 vCPUs, summing to 7.4 min.", "PBEsol+U single point with band energies, 4 runs (20 atoms, spin-polarised): from 19 s (80 k-points, bands at 32 k-points) to 39 s (100 k-points, bands at 75 k-points) on 16 vCPUs (AMD EPYC), summing to 1.8 min.", "PBEsol+U DFPT permittivity and Born charges with their ground state (20 atoms, 12 k-points, spin-polarised): 2.3 min on 16 vCPUs (Intel Xeon).", "PBEsol+U DFPT permittivity and Born charges with their ground state (20 atoms, 36 k-points, further k-points of its own for the field's response, spin-polarised): 5.5 min on 16 vCPUs (Intel Xeon).", "PBEsol+U relaxation, 4 runs (20 atoms, spin-polarised): from 12 s (24 k-points, 2 steps) to 27 s (100 k-points, 2 steps) on 16 vCPUs (AMD EPYC), summing to 74 s.", "PBEsol+U DFPT Γ-point phonons, permittivity and Born charges with their ground state (20 atoms, 36 k-points, 144-point k-mesh for the field's response in a reduced basis, spin-polarised): 43 min on 16 vCPUs (Intel Xeon).", "Together these used 42 vCPU-hours."]}}